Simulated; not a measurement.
{"formula": "MgSnF4", "space_group": "C2", "property": "spin–orbit splittings at the band edges", "method": {"name": "r²SCAN with spin–orbit coupling", "program": "dft", "known_error": "In our tests on 11 semiconductors with no atom heavier than tellurium, r²SCAN's split-off energies were typically 5% under the measured ones (in Carrier and Wei, arXiv:cond-mat/0403409), while its gaps are usually too narrow, and its spin splittings have had only one test against measurement (Sakano et al., arXiv:1205.3005)."}, "notes": ["The bands, and so the gap, were made self-consistent with spin–orbit coupling, with no atom moved.", "Coordinates of k are in the reciprocal axes of the conventional cell.", "The remaining notes are on the crystal's structure and ground state.", "The gap of a halide in r²SCAN+rVV10 is typically 25 to 35% too narrow, by our tests."], "caution": "The crystal's structure or ground state is in some doubt; see the notes after the results.", "structure": {"cell": {"a": 13.095, "b": 5.43, "c": 4.891, "beta": 108.88}, "sites": [["Mg", "2a", 0, 0, 0], ["Mg", "2b", 0, 0.4643, 0.5], ["Sn", "4c", 0.2081, 0.8578, 0.7336], ["F", "4c", 0.0532, 0.7401, 0.7919], ["F", "4c", 0.0644, 0.2241, 0.795], ["F", "4c", 0.1385, 0.0166, 0.327], ["F", "4c", 0.1497, 0.538, 0.476]], "relaxed_in": "r²SCAN+rVV10", "starting_structure": "a calculated one from the Materials Project"}, "values": {"r²SCAN_gap_without_the_coupling_eV": 3.84, "r²SCAN_gap_with_the_coupling_eV": 3.81, "valence_top_at": "Γ", "conduction_bottom_at": "near k = (0.49, 0.3, −0.52)", "valence_spin_splitting_meV": 0, "valence_spin_splitting_coefficient_α_eV_Å": "under 0.05", "conduction_spin_splitting_meV": 24}, "ground_state": {"method": "r²SCAN+rVV10", "program": "dft", "energy_above_hull_meV_per_atom": 45, "magnetic_order": "none"}, "notes_on_the_results": {"notes": ["Without the coupling, neither edge is a threefold level that lies clear of the other bands, so no split-off energy is given.", "Spins at the valence edge: the band's two branches lie within 1 meV of each other. Near Γ they have no splitting that is linear in k, or one with a coefficient under 0.05 eV Å. The fit gives about 0.017, which is too small to be resolved here.", "Spins at the conduction edge: the band's two branches lie 24 meV apart. The edge is a valley away from the k-points at which time reversal makes them meet, so it has no linear coefficient. Of such points the band comes nearest to the edge at Γ, 37 meV higher, near which its branches part by 2αk, with α of 0.11 eV Å roughly along [1 0 −3] and next to nothing across it.", "The remaining notes are on the crystal's structure and ground state.", "Another structure of this formula, one from Alexandria in space group P-1, lies 23 meV per atom below the crystal."]}, "run_times": {"this_property": ["r²SCAN single point, 2 runs (12 atoms): 5 s (60 k-points) and 14 s (243 k-points) on 4 vCPUs (Intel Xeon 6975P-C).", "r²SCAN single point with band energies (12 atoms, 60 k-points, bands at 116 k-points): 9 s on 16 vCPUs (AMD EPYC).", "r²SCAN single point with band energies, 2 runs (12 atoms, 60 k-points): 9 s (bands at 15 k-points) and 14 s (bands at 27 k-points) on 4 vCPUs.", "r²SCAN+SOC single point with band energies (12 atoms, 60 k-points, with a search for the band edges over many further k-points): 31 s on 16 vCPUs (AMD EPYC).", "Together these used 13 vCPU-minutes."]}}